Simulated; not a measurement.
{"formula": "PbBi2S4", "space_group": "Pnma", "property": "the thermal expansion, the Grüneisen parameter, and the volume and bulk modulus when warm", "method": {"name": "quasi-harmonic phonons, starting from the crystal as relaxed in r²SCAN+rVV10", "program": "The DFT code; the learned potential PET-OMAD; the learned potential PET-MAD; the learned potential PET-OMat", "settings": {"functional": "PBEsol", "axes": false}, "run_in": "PBEsol", "by_quantity": ["Grüneisen parameter: PBEsol, quasi-harmonic to first order, at 300 K, on the crystal relaxed again in that", "heat capacity: PBEsol, quasi-harmonic to first order, at constant pressure, with the electrons' part, if any, at 300 K, on the crystal relaxed again in that", "linear thermal expansion: PBEsol, quasi-harmonic to first order, at 300 K, on the crystal relaxed again in that; a mean over directions", "mean linear thermal expansion: PBEsol, quasi-harmonic to first order, on the crystal relaxed again in that; a mean over directions"], "in_general": "Phonons at a few wavevectors are calculated with the crystal pulled and pushed, after relaxing it in the chosen functional. Grüneisen's relation gives the expansion, at the volume of 0 K. Further anharmonicity and magnetic disorder are left out. For 50 simple crystals at 300 K, PBEsol and r²SCAN were typically 5–10% off measurement, and one time in ten a quarter off (Adachi, 2009; Corruccini and Gniewek, 1961; others). The DFT code gives the forces and stresses. Our own scripts take the compliance and the phonons by finite differences, and sum over the modes. Learned potentials, on structures that they relaxed, usually guide the choice of wavevectors and swelling.", "caveats": ["Learned potentials only chose its wavevectors and screened its stability.", "Here the full approximation takes each frequency as a straight line in the strain. In our test on seven cubic crystals, a fifth to a third of its rise over the first-order value came from that simplification.", "This first-order formula was chosen here over the full quasi-harmonic one because it matched measured expansions better, and this crystal may have been among those compared."]}, "caution": "Some of these results are doubtful; see the notes after them.", "structure": {"cell": {"a": 11.846, "b": 4.062, "c": 14.552}, "sites": [["Pb", "4c", 0.2426, 0.25, 0.1532], ["Bi", "4c", 0.0699, 0.25, 0.8924], ["Bi", "4c", 0.0943, 0.25, 0.3978], ["S", "4c", 0.0146, 0.25, 0.2139], ["S", "4c", 0.0587, 0.25, 0.5904], ["S", "4c", 0.2653, 0.25, 0.8006], ["S", "4c", 0.3433, 0.25, 0.5148]], "relaxed_in": "r²SCAN+rVV10", "starting_structure": "a measured one from the Crystallography Open Database"}, "values": {"mean_linear_thermal_expansion_at_300_K_by_PBEsol_in_10⁻⁶/K": 17.1, "mean_linear_thermal_expansion_from_300_to_1000_K_by_PBEsol_in_10⁻⁶/K": 17.5, "mean_Grüneisen_parameter_at_300_K_by_PBEsol": 1.75, "thermal_pressure_coefficient_at_300_K_by_PBEsol_in_MPa/K": 2.83, "Reuss_bulk_modulus_at_300_K_by_PBEsol_in_GPa": null, "heat_capacity_at_constant_pressure_at_300_K_by_PBEsol_in_J/(K·mol_of_atoms)": 24.5, "volume_at_300_K_with_vibrations_by_PBEsol_in_Å³_per_atom": "24.76 (and 24.37 without them)", "mean_linear_thermal_expansion_at_300_K_in_the_full_quasi-harmonic_approximation_by_PBEsol_in_10⁻⁶/K": null, "share_of_the_positive_part_of_the_expansion_at_300_K_that_modes_with_a_negative_Grüneisen_parameter_cancel_by_PBEsol_in_%": 0}, "notes_on_the_results": {"notes": ["Thermal expansion, quasi-harmonic to first order, in the DFT code with PBEsol, after relaxing the crystal again in that method, to 24.37 Å³ per atom. The phonons are frozen waves at 3 special wavevectors, in supercells of up to 112 atoms, with the crystal pulled and pushed by up to 0.8%. As a check, a set that samples the zone more coarsely (2 special wavevectors, in supercells of up to 56 atoms) gives a mean coefficient of 18.1 × 10⁻⁶/K and a mean Grüneisen parameter of 1.84. Both sets were chosen by the learned potential PET-OMAD, which gives 18.1 × 10⁻⁶/K for the mean coefficient, on a structure that the potential relaxed and DFT didn't.", "At 300 K the mean linear coefficient is 17.1 × 10⁻⁶/K. The mean coefficient is 14.1 at 100 K, 16.5 at 200 K, 17.4 at 400 K, 17.5 at 500 K, 17.6 at 700 K and 17.6 at 1000 K, and averages 17.5 from 300 to 1000 K. By 1300 K its mean length has changed by over 1.7%, beyond which this first-order theory isn't trusted. At face value, and if the crystal stays solid, it gives 17.7 at 1300 K. The modes and the stiffness are kept as at 0 K, so a real crystal's coefficient usually rises further when hot.", "At 300 K the coefficient is the mean Grüneisen parameter, 1.75, times the heat capacity, 1.62 J/(K cm³), over three times the bulk modulus, 55.1 GPa by Reuss's bound, all at the volume that zero-point motion gives at 0 K. The first two multiply to the thermal pressure coefficient, by which the pressure rises at fixed volume: 2.83 MPa/K. The full quasi-harmonic approximation, which lets the crystal soften as it swells, gives 71.1 × 10⁻⁶/K, which differs by over 15%, and so isn't counted as a result. In our test on alkali halides it was, in PBEsol, 30 to 60% above measurement, and in r²SCAN 10 to 25%, while the first-order value was within 10% in both. Here the full approximation takes each frequency as a straight line in the strain. In our test on seven cubic crystals, a fifth to a third of its rise over the first-order value came from that simplification.", "The lowest third of the modes, at 50 cm⁻¹ on average and with 57% of their kinetic energy on Bi, have a Grüneisen parameter of 2.65, and add 9.0 × 10⁻⁶/K to the mean coefficient. For the middle third (132 cm⁻¹ on average, 70% on S, which may mix unlike modes) those are 1.54 and 5.1, and for the highest (228 cm⁻¹, 96% on S) 0.99 and 3.1. In the coarser set of wavevectors the parameters differ from these by up to 0.28, and the frequencies by up to 4%. No mode at these wavevectors has a negative Grüneisen parameter.", "Zero-point motion changes the static crystal's volume by +0.38%, and warming to 300 K by a further +1.25%, which makes 24.76 Å³ per atom. The bulk modulus, 62.3 GPa in the static crystal, changes far more steeply with that than a crystal's usually does. So the 31.6 GPa that it comes to when warm isn't counted as a result, and the coefficients, which are divided by it, are less sure. The heat capacity at 300 K is 23.8 J/(K·mol of atoms) at constant volume, and 24.5 at constant pressure.", "The calculated modes' frequencies follow, in cm⁻¹ at the volume of 0 K, with each one's Grüneisen parameter under an even pressure in brackets. At q = (1/2, 0, 0), which stands for 25.0% of the zone: 2 × 21 (4.72), 2 × 24 (4.29), 2 × 32 (6.53), 2 × 33 (5.17), 2 × 38 (3.77), 2 × 41 (1.88), 2 × 43 (3.68), 2 × 45 (3.48), 2 × 47 (1.15), 2 × 50 (3.28), 2 × 55 (2.97), 2 × 55 (0.75), 2 × 57 (3.80), 2 × 69 (1.27), 2 × 78 (0.85), 2 × 82 (0.57), 2 × 90 (0.77), 2 × 106 (2.95), 2 × 117 (1.72), 2 × 128 (4.11), 2 × 129 (0.47), 2 × 137 (2.44), 2 × 148 (2.91), 2 × 149 (2.31), 2 × 154 (2.07), 2 × 158 (1.49), 2 × 167 (0.41), 2 × 173 (0.13), 2 × 189 (0.29), 2 × 199 (0.70), 2 × 212 (0.98), 2 × 214 (0.85), 2 × 219 (1.60), 2 × 223 (1.11), 2 × 224 (1.20), 2 × 225 (1.05), 2 × 236 (0.87), 2 × 242 (0.94), 2 × 251 (0.77), 2 × 265 (1.29), 2 × 277 (0.45), 2 × 284 (0.73). At q = (1/2, 1/4, 0), which stands for 50.0% of the zone: 2 × 33 (3.59), 2 × 36 (3.84), 2 × 37 (2.30), 2 × 40 (3.59), 2 × 42 (4.34), 2 × 44 (2.42), 2 × 48 (1.71), 2 × 49 (2.98), 2 × 51 (2.58), 2 × 53 (1.93), 2 × 65 (0.50), 2 × 71 (2.02), 2 × 78 (0.55), 2 × 79 (0.65), 2 × 82 (1.91), 2 × 83 (1.42), 2 × 93 (0.45), 2 × 93 (1.46), 2 × 125 (3.55), 2 × 128 (2.35), 2 × 132 (2.39), 2 × 137 (1.33), 2 × 145 (2.05), 2 × 151 (0.82), 2 × 156 (0.91), 2 × 165 (1.25), 2 × 169 (1.06), 2 × 171 (0.75), 2 × 184 (0.98), 2 × 189 (0.92), 2 × 202 (0.83), 2 × 210 (1.34), 2 × 217 (0.91), 2 × 221 (1.24), 2 × 227 (0.91), 2 × 229 (0.97), 2 × 230 (1.13), 2 × 233 (0.94), 2 × 251 (1.05), 2 × 257 (0.93), 2 × 265 (0.96), 2 × 271 (1.02). At q = (1/2, 1/2, 0), which stands for 25.0% of the zone: 4 × 38 (3.27), 4 × 44 (3.77), 4 × 50 (2.97), 4 × 50 (2.21), 4 × 53 (2.47), 4 × 62 (1.23), 4 × 70 (1.60), 4 × 95 (0.56), 4 × 103 (0.92), 4 × 120 (3.03), 4 × 139 (1.38), 4 × 154 (1.64), 4 × 160 (0.48), 4 × 177 (1.83), 4 × 185 (1.08), 4 × 199 (1.17), 4 × 211 (1.10), 4 × 226 (0.95), 4 × 230 (0.88), 4 × 252 (0.52), 4 × 261 (1.56). Here q is in the reciprocal axes of the conventional cell.", "In DFT the crystal is stable at the wavevectors that were calculated, near the volume that zero-point motion gives it. It is stable throughout the zone in the learned potential PET-OMAD, on a structure that the potential relaxed and DFT didn't. But in the learned potentials PET-MAD and PET-OMat, which relax the structure in place of DFT, the crystal doesn't keep its structure. None of the distortions that DFT tried, frozen in with nothing relaxed, lowers its energy noticeably. If it has a very soft mode after all, DFT's wavevectors miss what that adds. Left out are defects, melting and other changes of phase, and any anharmonicity beyond the modes' shift with strain."], "on_the_method": {"caveats": ["The full quasi-harmonic approximation, which lets the crystal soften as it swells and here, as a simplification, takes each frequency as a straight line in the strain, gives 71.1 × 10⁻⁶/K, which differs by over 15%, and so isn't counted as a result. In our test on alkali halides it was, in PBEsol, 30 to 60% above measurement, and in r²SCAN 10 to 25%, while the first-order value was within 10% in both."]}}, "run_times": {"this_calculation": ["PBEsol single point, 43 runs (28 atoms): from 20 s (40 k-points) to 88 s (56 k-points) on 4 vCPUs, summing to 39 min.", "PBEsol single point, 74 runs: from 9 s (28 atoms, 56 k-points) to 3.0 min (112 atoms, 12 k-points) on 16 vCPUs, summing to 78 min.", "PBEsol relaxation (28 atoms, 12 k-points, 8 steps): 93 s on 4 vCPUs (Intel Xeon).", "The learned potential PET-OMAD, relaxation, and quasi-harmonic phonons in supercells (28-atom unit cell): 2.2 min on 4 vCPUs (Intel Xeon).", "The learned potential PET-MAD, relaxation (28 atoms): 24 s on 4 vCPUs (AMD EPYC).", "The learned potential PET-OMat, relaxation (28 atoms): 18 s on 4 vCPUs (AMD EPYC).", "The learned potential PET-MAD, search for soft phonons and shears in small supercells, with nothing relaxed (28-atom unit cell, 8 irreducible q-points): 59 s on 4 vCPUs (Intel Xeon).", "The learned potential PET-OMat, search for soft phonons and shears in small supercells, with nothing relaxed (28-atom unit cell, 8 irreducible q-points): 45 s on 4 vCPUs (Intel Xeon).", "Together these used 24 vCPU-hours."]}}